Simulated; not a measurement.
{"series": "Responses to fields and strains: GaN with n Zn on cation sites and n Hf on cation sites, in a cell of 48 formula units, as a film at 0% strain", "what_changes": "the number n", "about": "These values are gathered from the members' own records, and the series may have further members that aren't given here. A pair of members is compared in the methods that have both. The methods disagree on it if two put it in opposite orders, each by more than any stated margin, and it's otherwise too close to tell if one is within that margin. Signs are counted likewise. A percentage is null where the mean size is within the margin. Agreement between methods doesn't show that they're right.", "quantities": [{"quantity": "the wurtzite phase's static permittivity along c", "methods_and_checks": ["DFT, for one domain at 0 K, from structures that the learned potential PET-MAD proposed. Each functional has its own relaxations. Against measurements, the static permittivity of stress-free cells in r²SCAN+rVV10 had errors of +0 to +1% (2 values) in GaN."], "members": [{"member": "n = 0 (Ga48N48)", "r²SCAN+rVV10": 10.54, "r²SCAN": 10.63, "PBEsol": 11.19, "LDA": 10.7}, {"member": "n = 4 (Ga40Zn4Hf4N48)", "r²SCAN+rVV10": 12.41, "r²SCAN": 12.5, "PBEsol": 13.17, "LDA": 12.65}, {"member": "n = 8 (Ga32Zn8Hf8N48)", "r²SCAN+rVV10": 13.39, "r²SCAN": 13.39, "PBEsol": 14.25, "LDA": 13.89}], "agreement": {"margin": 0.05, "all methods": {"on_each_member's_sign": {"agree": 3, "disagree": 0}, "on_each_pair's_order": {"agree": 3, "disagree": 0}}, "r²SCAN against r²SCAN+rVV10": {"on_each_member's_sign": {"agree": 3, "disagree": 0}, "on_each_pair's_order": {"agree": 3, "disagree": 0}, "mean_difference": 0.06, "mean_absolute_difference_as_percent_of_the_mean_size": 0.5, "mean_absolute_difference_in_changes_between_members_as_percent_of_their_mean_size": 3.2}, "PBEsol against r²SCAN+rVV10": {"on_each_member's_sign": {"agree": 3, "disagree": 0}, "on_each_pair's_order": {"agree": 3, "disagree": 0}, "mean_difference": 0.757, "mean_absolute_difference_as_percent_of_the_mean_size": 6.2, "mean_absolute_difference_in_changes_between_members_as_percent_of_their_mean_size": 7.4}, "LDA against r²SCAN+rVV10": {"on_each_member's_sign": {"agree": 3, "disagree": 0}, "on_each_pair's_order": {"agree": 3, "disagree": 0}, "mean_difference": 0.3, "mean_absolute_difference_as_percent_of_the_mean_size": 2.5, "mean_absolute_difference_in_changes_between_members_as_percent_of_their_mean_size": 11.9}}}, {"quantity": "the wurtzite phase's e33, in C/m²", "methods_and_checks": ["DFT, for one domain at 0 K, from structures that the learned potential PET-MAD proposed. Each functional has its own relaxations. This quantity wasn't checked against measurements in GaN."], "members": [{"member": "n = 0 (Ga48N48)", "r²SCAN+rVV10": 0.79, "r²SCAN": 0.73, "PBEsol": 0.75, "LDA": 0.81}, {"member": "n = 4 (Ga40Zn4Hf4N48)", "r²SCAN+rVV10": 1.19, "r²SCAN": 1.11, "PBEsol": 1.15, "LDA": 1.23}, {"member": "n = 8 (Ga32Zn8Hf8N48)", "r²SCAN+rVV10": 1.61, "r²SCAN": 1.47, "PBEsol": 1.57, "LDA": 1.73}], "agreement": {"margin": 0.015, "all methods": {"on_each_member's_sign": {"agree": 3, "disagree": 0}, "on_each_pair's_order": {"agree": 3, "disagree": 0}}, "r²SCAN against r²SCAN+rVV10": {"on_each_member's_sign": {"agree": 3, "disagree": 0}, "on_each_pair's_order": {"agree": 3, "disagree": 0}, "mean_difference": -0.0933, "mean_absolute_difference_as_percent_of_the_mean_size": 7.8, "mean_absolute_difference_in_changes_between_members_as_percent_of_their_mean_size": 9.8}, "PBEsol against r²SCAN+rVV10": {"on_each_member's_sign": {"agree": 3, "disagree": 0}, "on_each_pair's_order": {"agree": 3, "disagree": 0}, "mean_difference": -0.04, "mean_absolute_difference_as_percent_of_the_mean_size": 3.3, "mean_absolute_difference_in_changes_between_members_as_percent_of_their_mean_size": 0.0}, "LDA against r²SCAN+rVV10": {"on_each_member's_sign": {"agree": 3, "disagree": 0}, "on_each_pair's_order": {"agree": 3, "disagree": 0}, "mean_difference": 0.06, "mean_absolute_difference_as_percent_of_the_mean_size": 5.0, "mean_absolute_difference_in_changes_between_members_as_percent_of_their_mean_size": 12.2}}}, {"quantity": "the wurtzite phase's d33 with its plane clamped, in pm/V", "methods_and_checks": ["DFT, for one domain at 0 K, from structures that the learned potential PET-MAD proposed. Each functional has its own relaxations. This quantity wasn't checked against measurements in GaN."], "members": [{"member": "n = 0 (Ga48N48)", "r²SCAN+rVV10": 1.96, "r²SCAN": 1.82, "PBEsol": 1.96, "LDA": 1.98}, {"member": "n = 4 (Ga40Zn4Hf4N48)", "r²SCAN+rVV10": 3.55, "r²SCAN": 3.34, "PBEsol": 3.63, "LDA": 3.61}, {"member": "n = 8 (Ga32Zn8Hf8N48)", "r²SCAN+rVV10": 5.88, "r²SCAN": 5.36, "PBEsol": 6.08, "LDA": 6.33}], "agreement": {"margin": 0.05, "all methods": {"on_each_member's_sign": {"agree": 3, "disagree": 0}, "on_each_pair's_order": {"agree": 3, "disagree": 0}}, "r²SCAN against r²SCAN+rVV10": {"on_each_member's_sign": {"agree": 3, "disagree": 0}, "on_each_pair's_order": {"agree": 3, "disagree": 0}, "mean_difference": -0.29, "mean_absolute_difference_as_percent_of_the_mean_size": 7.6, "mean_absolute_difference_in_changes_between_members_as_percent_of_their_mean_size": 9.7}, "PBEsol against r²SCAN+rVV10": {"on_each_member's_sign": {"agree": 3, "disagree": 0}, "on_each_pair's_order": {"agree": 3, "disagree": 0}, "mean_difference": 0.0933, "mean_absolute_difference_as_percent_of_the_mean_size": 2.5, "mean_absolute_difference_in_changes_between_members_as_percent_of_their_mean_size": 5.1}, "LDA against r²SCAN+rVV10": {"on_each_member's_sign": {"agree": 3, "disagree": 0}, "on_each_pair's_order": {"agree": 3, "disagree": 0}, "mean_difference": 0.177, "mean_absolute_difference_as_percent_of_the_mean_size": 4.7, "mean_absolute_difference_in_changes_between_members_as_percent_of_their_mean_size": 11.0}}}, {"quantity": "the wurtzite phase's thickness coupling kt², in %", "methods_and_checks": ["DFT, for one domain at 0 K, from structures that the learned potential PET-MAD proposed. Each functional has its own relaxations. This quantity wasn't checked against measurements in GaN."], "members": [{"member": "n = 0 (Ga48N48)", "r²SCAN+rVV10": 1.6, "r²SCAN": 1.4, "PBEsol": 1.5, "LDA": 1.7}, {"member": "n = 4 (Ga40Zn4Hf4N48)", "r²SCAN+rVV10": 3.7, "r²SCAN": 3.2, "PBEsol": 3.5, "LDA": 3.8}, {"member": "n = 8 (Ga32Zn8Hf8N48)", "r²SCAN+rVV10": 7.4, "r²SCAN": 6.2, "PBEsol": 7.0, "LDA": 8.2}], "agreement": {"margin": 0.15, "all methods": {"on_each_member's_sign": {"agree": 3, "disagree": 0}, "on_each_pair's_order": {"agree": 3, "disagree": 0}}, "r²SCAN against r²SCAN+rVV10": {"on_each_member's_sign": {"agree": 3, "disagree": 0}, "on_each_pair's_order": {"agree": 3, "disagree": 0}, "mean_difference": -0.633, "mean_absolute_difference_as_percent_of_the_mean_size": 15.0, "mean_absolute_difference_in_changes_between_members_as_percent_of_their_mean_size": 17.2}, "PBEsol against r²SCAN+rVV10": {"on_each_member's_sign": {"agree": 3, "disagree": 0}, "on_each_pair's_order": {"agree": 3, "disagree": 0}, "mean_difference": -0.233, "mean_absolute_difference_as_percent_of_the_mean_size": 5.5, "mean_absolute_difference_in_changes_between_members_as_percent_of_their_mean_size": 5.2}, "LDA against r²SCAN+rVV10": {"on_each_member's_sign": {"agree": 3, "disagree": 0}, "on_each_pair's_order": {"agree": 3, "disagree": 0}, "mean_difference": 0.333, "mean_absolute_difference_as_percent_of_the_mean_size": 7.9, "mean_absolute_difference_in_changes_between_members_as_percent_of_their_mean_size": 12.1}}}, {"quantity": "the wurtzite phase's C33, in GPa", "methods_and_checks": ["DFT, for one domain at 0 K, from structures that the learned potential PET-MAD proposed. Each functional has its own relaxations. Against measurements, the stiffness of stress-free cells in r²SCAN+rVV10 had errors of −2 to +5% (5 values) in GaN."], "members": [{"member": "n = 0 (Ga48N48)", "r²SCAN+rVV10": 404.0, "r²SCAN": 399.0, "PBEsol": 382.0, "LDA": 409.0}, {"member": "n = 4 (Ga40Zn4Hf4N48)", "r²SCAN+rVV10": 336.0, "r²SCAN": 333.0, "PBEsol": 318.0, "LDA": 340.0}, {"member": "n = 8 (Ga32Zn8Hf8N48)", "r²SCAN+rVV10": 274.0, "r²SCAN": 274.0, "PBEsol": 259.0, "LDA": 274.0}], "agreement": {"margin": 1.5, "all methods": {"on_each_member's_sign": {"agree": 3, "disagree": 0}, "on_each_pair's_order": {"agree": 3, "disagree": 0}}, "r²SCAN against r²SCAN+rVV10": {"on_each_member's_sign": {"agree": 3, "disagree": 0}, "on_each_pair's_order": {"agree": 3, "disagree": 0}, "mean_difference": -2.67, "mean_absolute_difference_as_percent_of_the_mean_size": 0.8, "mean_absolute_difference_in_changes_between_members_as_percent_of_their_mean_size": 3.8}, "PBEsol against r²SCAN+rVV10": {"on_each_member's_sign": {"agree": 3, "disagree": 0}, "on_each_pair's_order": {"agree": 3, "disagree": 0}, "mean_difference": -18.3, "mean_absolute_difference_as_percent_of_the_mean_size": 5.4, "mean_absolute_difference_in_changes_between_members_as_percent_of_their_mean_size": 5.4}, "LDA against r²SCAN+rVV10": {"on_each_member's_sign": {"agree": 3, "disagree": 0}, "on_each_pair's_order": {"agree": 3, "disagree": 0}, "mean_difference": 3.0, "mean_absolute_difference_as_percent_of_the_mean_size": 0.9, "mean_absolute_difference_in_changes_between_members_as_percent_of_their_mean_size": 3.8}}}]}